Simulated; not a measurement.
{"formula": "Ca[B(OH)4]2·2H2O", "space_group": "P2/c", "property": "spin–orbit splittings at the band edges", "method": {"name": "r²SCAN with spin–orbit coupling", "program": "dft", "known_error": "In our tests on 11 semiconductors with no atom heavier than tellurium, r²SCAN's split-off energies were typically 5% under the measured ones (in Carrier and Wei, arXiv:cond-mat/0403409), while its gaps are usually too narrow, and its spin splittings have had only one test against measurement (Sakano et al., arXiv:1205.3005)."}, "notes": ["The bands, and so the gap, were made self-consistent with spin–orbit coupling, with no atom moved.", "The crystal has an inversion, which with time reversal keeps every level twofold, so no band's spins are split.", "The remaining notes are on the crystal's structure and ground state.", "The gap in r²SCAN+rVV10 is typically 20 to 30% too narrow, by our tests."], "structure": {"cell": {"a": 7.819, "b": 6.522, "c": 7.876, "beta": 104.43}, "sites": [["Ca", "2e", 0, 0.033, 0.25], ["H", "4g", 0.085, 0.3406, 0.0135], ["H", "4g", 0.2161, 0.4803, 0.2495], ["H", "4g", 0.3391, 0.1623, 0.8077], ["H", "4g", 0.3554, 0.2313, 0.4148], ["H", "4g", 0.3672, 0.3278, 0.0788], ["H", "4g", 0.3764, 0.0897, 0.1001], ["B", "4g", 0.1846, 0.2733, 0.5705], ["O", "4g", 0.0078, 0.225, 0.9646], ["O", "4g", 0.2286, 0.4817, 0.6336], ["O", "4g", 0.2279, 0.2532, 0.4007], ["O", "4g", 0.2718, 0.1129, 0.6931], ["O", "4g", 0.421, 0.2046, 0.0422]], "relaxed_in": "r²SCAN+rVV10", "starting_structure": "a measured one from the Crystallography Open Database"}, "values": {"r²SCAN_gap_without_the_coupling_eV": 6.24, "r²SCAN_gap_with_the_coupling_eV": 6.24, "valence_top_at": "Γ", "conduction_bottom_at": "Γ", "valence_spin_splitting_meV": 0, "valence_spin_splitting_coefficient_α_eV_Å": 0, "conduction_spin_splitting_meV": 0, "conduction_spin_splitting_coefficient_α_eV_Å": 0}, "ground_state": {"method": "r²SCAN+rVV10", "program": "dft", "energy_above_hull_meV_per_atom": 3, "magnetic_order": "none"}, "notes_on_the_results": {"notes": ["Without the coupling, neither edge is a threefold level that lies clear of the other bands, so no split-off energy is given.", "The remaining notes are on the crystal's structure and ground state.", "Its volume ends 6% smaller than in the measured structure from which it began. The calculation leaves out thermal and zero-point expansion."]}, "run_times": {"this_property": ["r²SCAN single point (50 atoms, 24 k-points): 19 s on 4 vCPUs (AMD EPYC).", "r²SCAN single point (50 atoms, 90 k-points): 12 s on 16 vCPUs (AMD EPYC).", "r²SCAN single point with band energies, 2 runs (50 atoms, 24 k-points): 9 s (bands at 21 k-points) and 23 s (bands at 84 k-points) on 16 vCPUs (AMD EPYC).", "r²SCAN+SOC single point with band energies (50 atoms, 24 k-points, with a search for the band edges over many further k-points): 21 s on 16 vCPUs (AMD EPYC).", "Together these used 19 vCPU-minutes."]}}